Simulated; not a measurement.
{"formula": "BaSr2Y6O12", "space_group": "P-6", "property": "spin–orbit splittings at the band edges", "method": {"name": "r²SCAN with spin–orbit coupling", "program": "dft", "known_error": "In our tests on 11 semiconductors with no atom heavier than tellurium, r²SCAN's split-off energies were typically 5% under the measured ones (in Carrier and Wei, arXiv:cond-mat/0403409), while its gaps are usually too narrow, and its spin splittings have had only one test against measurement (Sakano et al., arXiv:1205.3005)."}, "notes": ["The bands, and so the gap, were made self-consistent with spin–orbit coupling, with no atom moved.", "The remaining notes are on the crystal's structure and ground state.", "The gap in r²SCAN is typically 20 to 30% too narrow, by our tests."], "structure": {"cell": {"a": 10.29, "c": 3.437}, "sites": [["Ba", "1a", 0, 0, 0], ["Sr", "1c", "1/3", "2/3", 0], ["Sr", "1f", "2/3", "1/3", 0.5], ["Y", "3j", 0.3481, 0.0016, 0], ["Y", "3k", 0.0022, 0.6552, 0.5], ["O", "3j", 0.1153, 0.806, 0], ["O", "3j", 0.5219, 0.3932, 0], ["O", "3k", 0.1232, 0.5197, 0.5], ["O", "3k", 0.2798, 0.1011, 0.5]], "relaxed_in": "r²SCAN", "starting_structure": "a calculated one from the Materials Project"}, "values": {"r²SCAN_gap_without_the_coupling_eV": 3.47, "r²SCAN_gap_with_the_coupling_eV": 3.46, "valence_top_at": "Γ", "conduction_bottom_at": "Γ", "valence_spin_splitting_meV": 0, "valence_spin_splitting_coefficient_α_eV_Å": "under 0.05", "conduction_spin_splitting_meV": 0, "conduction_spin_splitting_coefficient_α_eV_Å": "under 0.05"}, "ground_state": {"method": "r²SCAN", "program": "dft", "energy_above_hull_meV_per_atom": 16, "magnetic_order": "none"}, "notes_on_the_results": {"notes": ["Without the coupling, neither edge is a threefold level that lies clear of the other bands, so no split-off energy is given.", "Spins at the valence edge: the band's two branches lie within 1 meV of each other. Near Γ they have no splitting that is linear in k, or one with a coefficient under 0.05 eV Å. The fit gives about 0.005, which is too small to be resolved here.", "Spins at the conduction edge: the band's two branches lie within 1 meV of each other. Near Γ they have no splitting that is linear in k, or one with a coefficient under 0.05 eV Å."]}, "run_times": {"this_property": ["r²SCAN+SOC single point with band energies (21 atoms, 63 k-points, with a search for the band edges over many further k-points): 70 s on 16 vCPUs (AMD EPYC)."]}}